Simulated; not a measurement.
{"formula": "KMgPO4·H2O", "space_group": "Pmn2_1", "property": "second-order optical susceptibility", "method": {"name": "r²SCAN perturbation theory to third order, for the electrons at low frequency with the ions held", "program": "The DFT code, with our own scripts for the figures over directions", "known_error": "In our tests on 17 crystals with gaps over 1.5 eV in r²SCAN, a main entry was typically 15% from the one measured with infrared light and at worst 3 times it, in NaNO₂, and small entries were far rougher."}, "notes": ["The response has local fields but no excitons, and keeps r²SCAN's own gap, which is about 5.9 eV on its k-mesh, though a mesh can miss the band edges.", "d is half of χ⁽²⁾, in Voigt's notation with x, y and z along a, b and c. Symmetry, and Kleinman's at low frequency, gives the entries that aren't listed, and all change sign in the inverted crystal.", "A powder's d is Kurtz and Perry's root mean square over orientations, which ignores phase matching. The largest d is a size, without its sign.", "Miller's ratio is the powder's d over the cube of the mean linear susceptibility.", "The groups that contain hydrogen are held in one orientation here. In a real crystal such groups often turn or are disordered, which can average their share of the effect away.", "The remaining notes are on the crystal's structure and ground state.", "The gap in r²SCAN is typically 20 to 30% too narrow, by our tests."], "caution": "The crystal's structure or ground state is in some doubt; see the notes after the results.", "values": {"powder_d_pm_per_V": 0.5, "largest_d_with_pump_and_harmonic_polarised_alike_pm_per_V": 1.16, "light_polarised_for_that_d": "along c", "d_pm_per_V": {"d33": 1.16, "d31": -0.37, "d32": -0.21}, "refractive_indices_for_light_polarised": {"along a": 1.563, "along b": 1.543, "along c": 1.573}, "miller_ratio_pm_per_V": 0.169}, "structure": {"cell": {"a": 5.575, "b": 8.227, "c": 4.753}, "sites": [["K", "2a", 0, 0.0414, 0], ["Mg", "2a", 0, 0.4831, 0.1261], ["H", "4b", 0.1394, 0.3017, 0.5499], ["P", "2a", 0, 0.7105, 0.5575], ["O", "2a", 0, 0.2887, 0.4278], ["O", "2a", 0, 0.6798, 0.8748], ["O", "2a", 0, 0.8915, 0.4952], ["O", "4b", 0.2204, 0.6239, 0.4174]], "relaxed_in": "r²SCAN", "starting_structure": "a measured one from the Crystallography Open Database"}, "ground_state": {"method": "r²SCAN", "program": "dft", "energy_above_hull_meV_per_atom": 0, "magnetic_order": "none"}, "notes_on_the_results": {"notes": ["The remaining notes are on the crystal's structure and ground state.", "In a separate calculation of its elastic constants at 0 K, a strain lowered the structure's energy, so it came out mechanically unstable. These values are for it undistorted."]}, "run_times": {"this_property": ["r²SCAN DFPT Raman tensors and χ⁽²⁾ with their ground state (20 atoms, 24 k-points, 60-point k-mesh for the density and further k-points of its own for the field's response): 42 s on 16 vCPUs (AMD EPYC)."]}}